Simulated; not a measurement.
{"formula": "LaRuRhGa2", "space_group": "I-4m2", "property": "phonon-limited electrical resistivity", "method": {"name": "Harmonic phonons and their coupling to the electrons by linear response in r²SCAN, without spin–orbit coupling, and then the Boltzmann equation, whose result our own script scales to the converged plasma energy", "program": "dft", "known_error": "In our tests it gave 0.35 to 1.6 times the measured resistivities of 37 compounds, and typically 0.85 times."}, "notes": ["The mesh of phonons stands for a supercell 13 Å wide. The electrons' smearing of 0.4 eV, with which the phonons were calculated, can hide a weak charge-density wave. For the sums over the Fermi surface, the phonons and their coupling were interpolated onto a much denser mesh.", "The resistivity that is given without an axis is the inverse of the conductivity's mean over directions, the mean free path is a mean too, and the plasma energy a root mean square.", "In our tests on 20 superconductors, λ in r²SCAN was typically 1.5 times the value inferred from experiment."], "caution": "Some of these results are doubtful; see the notes after them.", "values": {"resistivity_300K_microohm_cm": 54, "resistivity_by_axis_300K_microohm_cm": {"a": 58, "c": 47}, "resistivity_rise_300K_percent_per_K": 0.35, "resistivity_77K_microohm_cm": 10, "resistivity_of_8nm_wire_along_best_of_three_axes_300K_microohm_cm": 79, "current_weighted_mean_free_path_300K_nm": 8.3, "drude_lifetime_300K_fs": 15, "electronic_thermal_conductivity_by_wiedemann_franz_300K_W_per_m_K": 14, "plasma_energy_eV": 2.5, "plasma_energy_by_axis_eV": {"a": 2.3, "c": 2.7}, "root_mean_square_fermi_speed_1e6_m_per_s": 0.34, "states_of_both_spins_at_fermi_level_per_eV_per_atom": 0.38, "electron_phonon_coupling_lambda": 0.33, "transport_electron_phonon_coupling": 0.32, "phonon_energy_below_which_half_of_the_transport_coupling_lies_meV": 10, "phonon_energy_below_which_half_of_the_resistivity_at_77K_lies_meV": 10}, "structure": {"cell": {"a": 4.419, "c": 9.624}, "sites": [["La", "2a", 0, 0, 0], ["Ru", "2c", 0, 0.5, 0.25], ["Rh", "2d", 0, 0.5, 0.75], ["Ga", "4e", 0, 0, 0.3638]], "relaxed_in": "r²SCAN", "starting_structure": "a calculated one from the Alexandria database"}, "ground_state": {"method": "r²SCAN", "program": "dft", "energy_above_hull_meV_per_atom": 0, "magnetic_order": "none"}, "notes_on_the_results": {"notes": ["In μΩ cm, the resistivity is 1207 times the transport coupling, λ_tr, over the square of the plasma energy in eV, times 0.97 for how fully 300 K excites the phonons, and times 0.85 for the rest: the current favours the states that scatter least, and the bands change within kT of the Fermi level. The rise with temperature and the value at 77 K are by Ziman's formula, which at 77 K lay 10 to 80% above the full Boltzmann equation in our tests.", "The wire is a square one along c, the best of three directions at right angles, whose walls scatter every electron diffusely. Wires in other directions may differ: in our two tests on cubic metals, they gave up to 7% more in NiAl, and about twice as much in ReO₃.", "The mean free path isn't scaled to the converged plasma energy, and its convergence with the mesh for the Fermi surface wasn't checked. With an eighth of the points on the mesh for the Fermi surface, the resistivity comes out within 1%, and the wire's differs by 1%. The full mesh's density of states is within 3% of the converged one. The phonons' own mesh wasn't refined. At q = (0.5, 0, 0.5) in the reciprocal axes of the cell that is given, where a distortion would double the primitive cell, the phonons are merely interpolated, so an instability there could be missed."]}, "run_times": {"this_property": ["r²SCAN single point, 2 runs (5 atoms): 4 s (5×5×5 k-mesh) and 9 s (972 k-points) on 4 vCPUs (AMD EPYC).", "r²SCAN relaxation (5 atoms, 400 k-points, 3 steps): 9 s on 4 vCPUs (AMD EPYC).", "r²SCAN DFPT electron–phonon coupling with its ground state, Boltzmann resistivity and Eliashberg equations (5 atoms, 432 k-points, 16-point q-mesh, 8,192-point fine k- and q-mesh): 67 min on 16 vCPUs (Intel Xeon).", "Together these used 18 vCPU-hours."]}}